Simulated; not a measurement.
{"formula": "ZnGa3ON3", "space_group": "P1", "property": "point defect", "of": {"defect": "C on N's site", "site": ["N", "1a", 0.4898, 0.4957, 0.1915]}, "method": {"name": "HSE06 supercell at one k-point, with the atoms held where r²SCAN left them after a search in PBEsol, and corrected for its size", "program": "VASP 6.6.1, with our DFT code for the band gap and the permittivities, and pydefect 0.10.1 for the correction"}, "notes": ["Only the nearest neighbours are listed, so longer bonds may be left out.", "The remaining notes are on the crystal's structure and ground state.", "The gap of an oxide of Zn, Cd, In or tetravalent Sn in r²SCAN is often half the real one."], "caution": "Some of these results are doubtful; see the notes after them.", "values": {"host_band_gap_eV": 2.61, "stable_charges": [0, -1], "transition_levels": [{"charges": "0/-1", "above_valence_band_eV": 0.78, "below_conduction_band_eV": 1.83}]}, "structure": {"cell": {"a": 6.395, "b": 6.395, "c": 10.393, "alpha": 90.03, "beta": 90.05, "gamma": 119.99}, "sites": [["Zn", "1a", 0, 0, 0], ["Zn", "1a", 0.1609, 0.8238, 0.2469], ["Zn", "1a", 0.4902, 0.496, 0.4992], ["Zn", "1a", 0.6615, 0.8387, 0.7503], ["Ga", "1a", 0.1494, 0.3239, 0.7559], ["Ga", "1a", 0.1569, 0.3376, 0.2557], ["Ga", "1a", 0.1579, 0.8303, 0.7543], ["Ga", "1a", 0.4832, 0.9973, 0.0055], ["Ga", "1a", 0.4829, 0.487, 0.0044], ["Ga", "1a", 0.5011, 0.0031, 0.5057], ["Ga", "1a", 0.6481, 0.828, 0.2561], ["Ga", "1a", 0.6577, 0.3231, 0.7541], ["Ga", "1a", 0.6584, 0.3285, 0.2543], ["Ga", "1a", 0.983, 0.4841, 0.5039], ["Ga", "1a", 0.985, 0.0023, 0.5061], ["Ga", "1a", 0.9913, 0.4963, 0.0042], ["O", "1a", 0.1554, 0.8286, 0.4501], ["O", "1a", 0.4846, 0.4846, 0.7016], ["O", "1a", 0.6442, 0.8216, 0.9498], ["O", "1a", 0.9831, 1.0011, 0.1995], ["N", "1a", 0.1498, 0.326, 0.4403], ["N", "1a", 0.1599, 0.338, 0.9402], ["N", "1a", 0.16, 0.8228, 0.9407], ["N", "1a", 0.4841, 0.9993, 0.69], ["N", "1a", 0.4898, 0.4957, 0.1915], ["N", "1a", 0.4992, 0.0016, 0.1899], ["N", "1a", 0.6564, 0.3294, 0.9406], ["N", "1a", 0.6594, 0.3262, 0.4404], ["N", "1a", 0.6602, 0.8367, 0.441], ["N", "1a", 0.9837, 0.4865, 0.19], ["N", "1a", 0.9896, 0.4962, 0.6905], ["N", "1a", 0.9998, 0.9996, 0.6908]], "relaxed_in": "r²SCAN", "starting_structure": "a calculated one from the Open Quantum Materials Database"}, "ground_state": {"method": "r²SCAN", "program": "our DFT code", "energy_above_hull_meV_per_atom": 32, "magnetic_order": "none"}, "notes_on_the_results": {"notes": ["Charges from +1 to −1 were calculated, in a supercell of 96 atoms whose images lie 11.1 Å apart. There, at one mean-value k-point, away from Γ, VASP relaxed ten defect structures with PBEsol, and then, with r²SCAN, the best at each charge that the defect held. A relaxation stops, often at its first step in the second functional, once it is predicted to gain under 4 meV more in the first or 8 meV in the second, and that gain is counted. One that runs out of steps may have up to 50 meV left. The size correction (after Kumagai and Oba) uses a static permittivity of 9.6 to 10.9 by axis. Of three sites it is on the one that is lowest at a charge of −1, by 0.29 and 0.30 eV in PBEsol. Its other charges were started only there, and on another site its levels may differ. Of the twelve sites that N has, only three were calculated.", "VASP then ran HSE06 on three of the defect's structures and on the perfect cell, with the atoms held. Those are the states that were stable in r²SCAN or might become so, and the hybrid hasn't tested any other charge. The valence-band top is the perfect cell's highest level, moved by r²SCAN's step from its k-point to the true top, and the gap of 2.6 eV is HSE06's by our DFT code.", "As the Fermi level rises through the gap, the defect's charge goes from 0 to −1. (0/−1) lies 0.78 eV above the valence-band top and 1.83 eV below the conduction-band bottom. No positive state was found to be stable in the gap.", "Counting from the valence-band top, the study from r²SCAN's energies, in the same gap, has (0/−1) at 1.00 eV.", "At a charge of −1, it has 4 Ga at 1.94 Å, where N had 4 Ga at 1.95 to 1.97 Å. At a charge of 0, with one unpaired electron and 33% of the atoms' spin on one C, it has 4 Ga at 1.95 to 2.03 Å, where N had 4 Ga at 1.95 to 1.97 Å.", "HSE06 often makes so wide a gap too narrow, by a few tenths of an eV or, in the widest, by over 2 eV, so levels may lie further from one edge or both than is given, and one just inside the true gap may be missed."], "on_the_method": {"known_error": "Only two deep acceptors' levels were checked, which were 0.06 and 0.13 eV deeper than measured."}}, "run_times": {"this_property": ["Our DFT code, r²SCAN single point (32 atoms, 32 k-points): 27 s on 4 vCPUs (Intel Xeon 6975P-C).", "Our DFT code, HSE06 single point (32 atoms, 32 k-points): 8.1 min on 16 vCPUs (AMD EPYC).", "Our DFT code, r²SCAN single point with band energies (32 atoms, 60 k-points, bands at 4 k-points): 56 s on 16 vCPUs (Intel Xeon).", "Our DFT code, r²SCAN DFPT Γ-point phonons, permittivity and Born charges with their ground state (32 atoms, 60 k-points, 120-point k-mesh for the density and further k-points of its own for the field's response): 13 min on 16 vCPUs (AMD EPYC).", "pydefect, finite-size charge corrections, 17 runs: 2 to 5 s each on 4 vCPUs, summing to 45 s.", "Its runs, timed or not, include those on the perfect crystal, and the semilocal search for the defect's structures."]}}